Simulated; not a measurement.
{"formula": "CsEu(CO3)2", "space_group": "C2/c", "property": "relaxed structure and formation energy", "method": {"name": "r²SCAN", "program": "dft", "known_error": "On oxides and halides in our tests, it missed measured formation enthalpies by 0.07 eV per atom and volumes by 1% on average. Its competing phases and elements may have used any of our builds. Put on one zero, their energies agreed within 0.13 meV per atom in nine of ten, but about one magnetic run in fifty ended in another state."}, "notes": ["A learned potential took the relaxation's first steps, and DFT finished it. No distortion of lower symmetry was looked for, except any that an order of spins or orbitals brings, so the crystal may be unstable against one.", "The hull is built from a list of measured and predicted phases of these elements, in the same method. Most of those were relaxed by a learned potential and then loosely by DFT, which in a few left the potential's cell as it was.", "A label such as O1 counts that element's sites, in the structure's order.", "Our list of phases has no other structure of this formula, so none was compared.", "r²SCAN puts Eu's filled 4f levels too high, which narrows the gap of a compound of divalent Eu or closes it, and its volume can be 5% too small. It also binds trivalent Eu too weakly, by about 0.6 eV for each Eu atom beyond its usual error, in our test against measurement.", "Beside the open 4f shell of trivalent Ce, Eu or Yb, the gap in r²SCAN usually opens at the 4f levels, and was 4 to 8 times too narrow in our tests on five oxides.", "r²SCAN can choose the wrong magnetic order, or give one to a crystal that really has none."], "caution": "Some of these results are doubtful; see the notes after them.", "structure": {"cell": {"a": 9.147, "b": 9.419, "c": 7.469, "beta": 111.31}, "sites": [["Cs", "4e", 0, 0.098, 0.25], ["Eu", "4e", 0, 0.5978, 0.25], ["C", "8f", 0.2186, 0.3735, 0.2392], ["O", "8f", 0.085, 0.3778, 0.0969], ["O", "8f", 0.177, 0.2187, 0.7492], ["O", "8f", 0.2406, 0.4676, 0.3713]], "relaxed_in": "r²SCAN", "before_relaxation": {"source": "a guess, made by putting other elements into another crystal's structure, and relaxing or resizing it with learned potentials", "space_group": "C2/c", "cell": {"a": 8.989, "b": 9.669, "c": 7.405, "beta": 111.38}, "sites": [["Cs", "4e", 0, 0.1055, 0.25], ["Eu", "4e", 0, 0.5957, 0.25], ["C", "8f", 0.2195, 0.3745, 0.2373], ["O", "8f", 0.0802, 0.3814, 0.0958], ["O", "8f", 0.18, 0.2201, 0.7537], ["O", "8f", 0.2471, 0.4693, 0.3686]]}}, "values": {"formation_energy_eV_per_atom": -2.132, "energy_above_hull_meV_per_atom": 0, "cohesive_energy_eV_per_atom": 5.65, "band_gap_eV": 0.25, "gap_is_direct": false, "least_direct_gap_eV": 0.41, "density_g_per_cm3": 4.49, "volume_Å3_per_atom": 14.99, "magnetic_order": "ferromagnetic", "kind_of_order_is_decided_in_this_method": false, "net_moment_μB_per_formula_unit": 6.0, "dimensions_of_bonding": 3, "is_polar": false, "nearest_neighbours_Å": {"C–O": 1.27, "Eu–O": 2.37, "Cs–O": 3.02}, "neighbours": {"Cs": "10 O at 3.02 to 3.42 Å and 4 C (2 at 3.30 and 2 at 3.31 Å) [2 more O at 3.66 Å]", "Eu": "8 O at 2.37 to 2.62 Å", "C": "3 O (1 at 1.27, 1 at 1.29 and 1 at 1.30 Å) and 2 Cs at 3.30 and 3.31 Å", "O1": "1 C at 1.30 Å, 2 Eu at 2.43 and 2.62 Å and 1 Cs at 3.08 Å", "O2": "1 C at 1.27 Å, 1 Eu at 2.37 Å and 2 Cs at 3.39 and 3.42 Å", "O3": "1 C at 1.29 Å, 1 Eu at 2.39 Å and 2 Cs at 3.02 and 3.09 Å"}, "shortest_distances_of_other_pairs_Å": {"Eu–C": 2.93}, "lowest_mixture_of_other_formulas": [{"formula": "Eu2(CO3)3", "space_group": "C2", "share_of_atoms": 0.7, "formation_energy_eV_per_atom": -2.18, "structure_is_by_analogy": true}, {"formula": "Cs2CO3", "space_group": "P2_1/c", "share_of_atoms": 0.3, "formation_energy_eV_per_atom": -1.882, "structure_is_from": "the Materials Project"}], "energy_above_that_mixture_meV_per_atom": -41}, "notes_on_the_results": {"notes": ["Through its 8 O, Eu shares edges with 2 Eu and 2 C, and corners with 4 C. Through its 3 O, C shares an edge with 1 Eu, and corners with 2 Eu. That count leaves out Cs.", "The formation energy is relative to bcc Cs, distorted bcc Eu (antiferromagnetic in r²SCAN), graphite and O₂ molecules.", "The relaxed crystal is itself among the listed phases, one built by analogy with a form of RbSmC₂O₆.", "Its Eu has a moment of about 6 μB, which marks it as trivalent, or nearly so. The real trivalent ion has no moment in its ground state, since its orbital moment, which is left out here, cancels its spin. r²SCAN also puts its one empty majority-spin 4f level at or just above the Fermi level, which closes any real gap or makes it far too narrow.", "The magnetic order is undecided, since the lowest states are too close to rank with confidence.", "The gap depends on the order: in r²SCAN and on the same k-points, another state, with opposed spins and no net moment, has a gap that is 0.07 eV wider.", "The band gap is indirect, from Γ to the zone-boundary point k = (0, 1, 0). Both edges of the gap belong to the majority spin. The least direct gap within one spin lies at a point near k = (0, 0.67, 0). Here k is in the reciprocal axes of the conventional cell."]}, "run_times": {"relaxation_and_ground_state": ["The learned potential PET-OMat, first guess at the structure, which DFT may not use (20 atoms): 10 s on 4 vCPUs (Intel Xeon).", "r²SCAN single point (20 atoms, 36 k-points, spin-polarised): 22 s on 4 vCPUs (Intel Xeon).", "r²SCAN single point, 17 runs (spin-polarised): from 7 s (20 atoms, 72 k-points, light settings) to 45 s (40 atoms, 72 k-points) on 16 vCPUs, summing to 4.9 min.", "r²SCAN relaxation (20 atoms, 63 k-points, spin-polarised, 8 steps): 42 s on 16 vCPUs (Intel Xeon).", "r²SCAN single point with band energies, 2 runs (20 atoms, 144 k-points, spin-polarised): 18 s (bands at 19 k-points) and 31 s (bands at 114 k-points) on 16 vCPUs (AMD EPYC).", "Together these used 1.7 vCPU-hours."]}}